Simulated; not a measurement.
{"formula": "Ga2SiS", "space_group": "I-42d", "property": "point defect", "of": {"defect": "interstitial S"}, "method": {"name": "r²SCAN supercell at one k-point, searched from several starting structures in PBEsol, corrected for its size, and set against HSE06's band edges", "program": "VASP 6.6.1, with our DFT code for the band edges and the permittivity, and pydefect 0.10.1 for the correction"}, "notes": ["Charges from 0 to −2 were calculated, in a supercell of 48 atoms whose images lie 10.4 Å apart. There, at one mean-value k-point, away from Γ, VASP relaxed nine defect structures with PBEsol, and then, with r²SCAN, the best at each charge that the defect held. A relaxation stops, often at its first step in the second functional, once it is predicted to gain under 4 meV more in the first or 8 meV in the second, and that gain is counted. One that runs out of steps may have up to 50 meV left. The size correction (after Kumagai and Oba) uses a static permittivity of 13.5 to 14.8 by axis.", "Each charge's spin was chosen at a k-point that splits degenerate levels, and in PBEsol unless another came close there, so a higher one may be the true one. Only its likeliest places were calculated, so a lower one may have been missed. Only the nearest neighbours are listed, so longer bonds may be left out.", "The remaining notes are on the crystal's structure and ground state.", "The gap in r²SCAN is typically 20 to 30% too narrow, by our tests."], "caution": "Some of these results are doubtful; see the notes after them.", "values": {"host_band_gap_eV": 2.12, "stable_charges": [0, -2], "further_charges_may_be_stable": true, "transition_levels": [{"charges": "0/-2", "above_valence_band_eV": 1.82, "below_conduction_band_eV": 0.3}], "formation_energy_with_fermi_level_at_valence_band_top_eV": {"0": 2.43, "-1": 4.31, "-2": 6.07}, "formation_energy_with_fermi_level_in_mid_gap_eV": 2.43, "growth_for_these_energies": {"favours_the_defect": "most", "chemical_potentials_from_elements_at_0_K_eV": {"S": -1.55}, "in_equilibrium_with": ["the phases into which the crystal would decompose, in its place", "elemental Ga", "solid GaS from the Materials Project"]}, "capture_of_a_carrier": {"charge_before": -2, "captures": "hole", "zero_phonon_line_eV": 1.76, "relaxation_energy_eV": 0.86, "mean_phonon_energy_meV": null, "huang_rhys_factor": null, "classical_barrier_to_nonradiative_capture_eV": null, "emission_peak_if_radiative_eV": 0.9, "emission_width_at_300_K_eV": 0.51}}, "structure": {"cell": {"a": 5.536, "c": 11.236}, "sites": [["Ga", "8d", 0.2392, 0.25, 0.125], ["Si", "4a", 0, 0, 0], ["S", "4b", 0, 0, 0.5]], "relaxed_in": "r²SCAN", "starting_structure": "a calculated one from the Alexandria database"}, "ground_state": {"method": "r²SCAN", "program": "our DFT code", "energy_above_hull_meV_per_atom": 51, "magnetic_order": "none"}, "notes_on_the_results": {"notes": ["Aligned by the mean electrostatic potential, HSE06's valence-band top lies 0.23 eV below r²SCAN's, and its conduction-band bottom 0.19 eV above r²SCAN's, whose gap is 1.70 eV with the supercell's settings. Unless it is said below, a deep level stays put while those edges move, so its depth changes by that edge's shift.", "The level (0/−2) takes more than one electron at once, but there the charge −1 lies 0.06 eV higher, so near that a negative U isn't shown.", "At a charge of −2, it has 3 Ga at 2.23 to 2.37 Å. At a charge of 0, it has 1 Si at 2.14 Å and 1 Ga at 2.18 Å.", "These energies put the crystal 51 meV per atom above its competing phases of other formulas, so it is taken as level with them, which narrows the chemical potentials' range or fixes them. From its element at 0 K, whatever else that would form, it costs 1.55 eV less.", "At a charge of −2 the defect can capture a hole from the valence-band top, which frees 1.76 eV. The atoms then rearrange, by 18.1 amu^½ Å in mass-weighted distance, and give 0.86 eV to phonons, so the emission peaks at 0.90 eV. Of that relaxation, 0.07 eV is the correction for the cell's size, mostly for the ions' polarisation beyond it. The motion and its forces are only those within the cell. An atom moves by 1.5 Å or more, so that distance is too long if a like site lies nearer. By the forces that set off that motion, the phonons' mean energy is 19 meV, and so the Huang–Rhys factor is 44. That makes the band 0.30 eV wide at half its height in the cold, and 0.51 eV at 300 K. The two states' parabolas cross 0.24 eV up, which is the classical barrier to capture without light. Any error in HSE06's gap passes into these energies. This capture is at the level (−1/−2), 1.76 eV above the valence-band top and 0.36 eV below the conduction-band bottom. That isn't among the levels above, since the state at a charge of −1 misses being stable by 0.06 eV where it comes nearest. In that state, with one unpaired electron and 40% of the atoms' spin on one Ga, it has 1 Si at 2.12 Å and 1 Ga at 2.26 Å, and one Ga atom has moved 1.0 Å away from it. One pair of parabolas doesn't describe so long a move, so the phonons' energy, the Huang–Rhys factor and the barrier can't be trusted. In our tests in GaN, this method's emission peaks were 0.15 to 0.9 eV too low.", "No run was made at a positive charge, since the search stops where PBEsol shows no level of the defect's own for more holes, so such a state isn't ruled out. That near the conduction-band bottom, and at so high a charge, (0/−2) may not lie in the gap at all, given the error of the correction for the cell's size.", "These further numbers aren't settled. At a charge of −1 the search for a trapped hole found one that is bound by 1.35 eV, but only 14% of it lies on its leading atom. The distortion that traps the hole costs 0.50 eV, so that its light would peak at 0.27 eV.", "No growth is in equilibrium with so unstable a crystal. Its own atoms' chemical potentials are on average 0.05 eV higher than those that are used, and one element's may be many times that, which would shift the formation energies, but not the levels."], "on_the_method": {"known_error": "This sort of defect wasn't checked systematically, but donors' levels deeper than 0.1 eV were 0.4 eV from measured ones on average, and anion vacancies' 0.6 eV; formation energies were 0.5 eV off for Schottky and Frenkel pairs, nearly all in halides, and a like calculation of neutral oxygen vacancies was 0.8 eV off."}}, "run_times": {"this_property": ["Our DFT code, r²SCAN single point (8 atoms, 75 k-points): 6 s on 4 vCPUs (AMD EPYC).", "Our DFT code, HSE06 single point with band energies (8 atoms, 75 k-points, bands at 2 k-points): 42 s on 16 vCPUs (AMD EPYC).", "Our DFT code, r²SCAN single point with band energies (8 atoms, 147 k-points, bands at 4 k-points): 6 s on 4 vCPUs (Intel Xeon 6975P-C).", "Our DFT code, r²SCAN DFPT Γ-point phonons, permittivity and Born charges with their ground state (8 atoms, 5×5×5 k-mesh, 9×9×9 k-mesh for the density and further k-points of its own for the field's response): 46 s on 16 vCPUs (AMD EPYC).", "pydefect, finite-size charge corrections, 16 runs: 2 to 7 s each on 4 vCPUs, summing to 46 s.", "Its runs, timed or not, include those on the perfect crystal, and any on an element, but not those behind its hull of competing phases."]}}